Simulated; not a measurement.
{"formula": "ZnBeS2", "space_group": "I-42d", "property": "Seebeck coefficient against doping and temperature", "of": {"carriers": "electrons"}, "method": {"name": "Boltzmann equation at a constant relaxation time, on r²SCAN's bands with spin–orbit coupling", "program": "The DFT code and BoltzTraP2 26.3.1"}, "notes": ["BoltzTraP2 interpolated the bands from 190 k-points that symmetry leaves distinct, and misses further points near the edges by about 2 meV.", "Each mass is that of one parabolic band with as many electrons and the same conductivity or Seebeck coefficient.", "The values without an axis are for grains of all orientations side by side.", "While one sign of carrier conducts, the coefficient depends on how the relaxation time changes with energy, and not on its length. The second set of values has scattering in proportion to the density of states, which in doped crystals missed measurements by more, nearly always falling short, and sometimes had the wrong sign.", "Doping only moves the Fermi level in the static crystal's bands, which is crude at 10²¹ per cm³. Phonon drag and polarons are left out, and whether the crystal can be so doped or so heated isn't calculated.", "The remaining notes are on the crystal's structure and ground state.", "The gap in r²SCAN is typically 20 to 30% too narrow, by our tests."], "caution": "Some of these results are doubtful; see the notes after them.", "values": {"net_doping_per_cm3": [1e+18, 1e+19, 1e+20, 1e+21], "seebeck_coefficient_microvolt_per_K": {"300 K": [-385, -196, -65, -34], "600 K": [-488, -294, -140, -65], "900 K": [-569, -374, -205, -92]}, "seebeck_coefficient_with_scattering_by_density_of_states_microvolt_per_K": {"300 K": [-335, -153, -28, -19], "600 K": [-422, -228, -60, -30], "900 K": [-476, -280, -102, -36]}, "seebeck_coefficient_by_axis_microvolt_per_K": {"a": {"300 K": [-385, -196, -63, -33], "600 K": [-483, -289, -132, -65], "900 K": [-559, -364, -194, -94]}, "c": {"300 K": [-388, -200, -75, -36], "600 K": [-508, -316, -174, -66], "900 K": [-607, -412, -242, -88]}}, "conductivity_over_relaxation_time_1e18_per_ohm_m_s": {"300 K": [0.069, 0.68, 6.3, 53], "600 K": [0.066, 0.65, 6.1, 52], "900 K": [0.062, 0.61, 5.9, 50]}, "conductivity_over_relaxation_time_by_axis_1e18_per_ohm_m_s": {"a": {"300 K": [0.086, 0.85, 7.8, 53], "600 K": [0.081, 0.8, 7.3, 53], "900 K": [0.073, 0.73, 6.8, 52]}, "c": {"300 K": [0.035, 0.35, 3.5, 53], "600 K": [0.036, 0.36, 3.8, 50], "900 K": [0.039, 0.39, 4.1, 47]}}, "fermi_level_above_the_conduction_band_bottom_eV": {"300 K": [-0.05, 0.02, 0.17, 0.47], "600 K": [-0.16, -0.03, 0.15, 0.46], "900 K": [-0.29, -0.11, 0.1, 0.44]}, "conductivity_mass_in_electron_masses": {"300 K": [0.41, 0.41, 0.44, 0.53], "600 K": [0.43, 0.43, 0.46, 0.54], "900 K": [0.46, 0.46, 0.48, 0.56]}, "seebeck_mass_in_electron_masses": {"300 K": [0.43, 0.43, 0.48, 1.1], "600 K": [0.48, 0.49, 0.6, 1.1], "900 K": [0.6, 0.61, 0.72, 1.1]}, "highest_power_factor_over_relaxation_time_1e10_W_per_m_K2_s": {"300 K": 7.2, "600 K": 24, "900 K": 44}, "doping_at_that_power_factor_per_cm3": {"300 K": 6e+20, "600 K": 6e+20, "900 K": 7e+20}, "seebeck_coefficient_at_that_power_factor_microvolt_per_K": {"300 K": -48, "600 K": -83, "900 K": -107}, "with_a_coefficient_of_at_least_100_microvolt_per_K": {"highest_power_factor_over_relaxation_time_1e10_W_per_m_K2_s": {"300 K": 2.9, "600 K": 22}, "doping_at_that_power_factor_per_cm3": {"300 K": 3e+19, "600 K": 4e+20}, "seebeck_coefficient_at_that_power_factor_microvolt_per_K": {"300 K": -129, "600 K": -101}}, "gap_of_these_bands_eV": 3.55}, "structure": {"cell": {"a": 5.152, "c": 10.127}, "sites": [["Zn", "4a", 0, 0, 0], ["Be", "4b", 0, 0, 0.5], ["S", "8d", 0.284, 0.25, 0.125]], "relaxed_in": "r²SCAN", "starting_structure": "a calculated one from the Alexandria database"}, "ground_state": {"method": "r²SCAN", "program": "dft", "energy_above_hull_meV_per_atom": 13, "magnetic_order": "none"}, "notes_on_the_results": {"notes": ["The bands have a gap of 3.55 eV, against a gap of 3.56 eV without spin–orbit coupling.", "Within 0.3 eV of their bottom, the conduction bands have minima at Γ (one valley) and at the zone-boundary point k = (0, 0, 1) (one valley, shared by 2 bands, 0.25 eV higher). Here k is in the reciprocal axes of the conventional cell. Valleys with a barrier of under 15 meV between them count as one.", "The highest power factor is sought among the dopings of 10¹⁷ to 10²¹ per cm³ that give the coefficient the carriers' own sign, and leave the Fermi level within 0.5 eV of the gap. At 300 and 600 K its coefficient is under 100 μV/K in size, so the carriers' own conduction of heat would leave a poor thermoelectric."], "on_the_method": {"known_error": "In our only tests with gaps over 1 eV in r²SCAN, on three oxides and TiCoSb, whose gaps reach 2.2 eV, it fell short of all 14 measured coefficients, typically by a third."}}, "run_times": {"this_property": ["r²SCAN+SOC single point with band energies, 3 runs (8 atoms, 75 k-points): from 11 s (bands at 38 k-points) to 18 s (bands at 98 k-points) on 16 vCPUs (AMD EPYC), summing to 43 s.", "BoltzTraP2, band interpolation and Boltzmann transport (8 atoms, 16 bands, 190 irreducible k-points): 9 s on 4 vCPUs (AMD EPYC).", "BoltzTraP2, band interpolation and search for valleys (8 atoms, 16 bands, 190 irreducible k-points): 4 s on 4 vCPUs (AMD EPYC).", "Together these used 12 vCPU-minutes."]}}